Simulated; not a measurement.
{"formula": "CsCuCl2F", "space_group": "Fmmm", "property": "magnetic ground state among collinear orders", "method": {"name": "r²SCAN+rVV10", "program": "dft", "known_error": "On insulators without a U in our tests, it told rightly whether a magnet has a net moment or is an antiferromagnet in 124 of 135, missed measured ordered moments by 0.4 μB on average, and gave an order to 9 of 22 that really have none. Its competing phases and elements may have used any of our builds. Put on one zero, their energies agreed within 0.13 meV per atom in nine of ten, but about one magnetic run in fifty ended in another state."}, "notes": ["The moments are spins alone, and a site's is that within a sphere whose radius is about 0.4 of its atom's shortest bond.", "A label such as Cu1 counts that element's sites, in the structure's order.", "Without a U, the gap in r²SCAN+rVV10 of a compound with moments on an open d shell can be several times too narrow."], "caution": "Some of these results are doubtful; see the notes after them.", "structure": {"cell": {"a": 9.414, "b": 9.903, "c": 9.973}, "sites": [["Cs", "8f", 0.25, 0.25, 0.25], ["Cu", "4a", 0, 0, 0], ["Cu", "4b", 0, 0, 0.5], ["Cl", "8g", 0.2467, 0, 0], ["Cl", "8h", 0, 0.2228, 0], ["F", "8i", 0, 0, 0.3167]], "relaxed_in": "r²SCAN+rVV10", "starting_structure": "a calculated one, made by putting other elements into a structure from the Materials Project or the Crystallography Open Database and relaxing it with the learned potential PET-OMat"}, "values": {"magnetic_order": "antiferromagnetic", "kind_of_order_is_decided_in_this_method": true, "net_moment_μB_per_formula_unit": 0.0, "site_moments_μB": {"Cu1": [0.44, -0.44], "Cu2": [0.58, -0.58], "Cl2": [0.05, -0.05], "F": [0.06, -0.06]}, "list_of_orders": [{"order": "the ground state's order (spins opposed in half of the Cu–Cu pairs at 4.83 Å, none at 4.98 Å and half at 6.94 Å)", "energy_meV_per_magnetic_atom": -4.6}, {"order": "spins opposed in half of the Cu–Cu pairs at 4.83 Å, all at 4.98 Å and half at 6.94 Å", "energy_meV_per_magnetic_atom": -4.1}, {"order": "spins opposed in all of the Cu–Cu pairs at 4.83 Å, none at 4.98 Å and all at 6.94 Å", "energy_meV_per_magnetic_atom": -0.2}, {"order": "spins opposed in all of the Cu–Cu pairs at 4.83 Å, all at 4.98 Å and none at 6.94 Å", "energy_meV_per_magnetic_atom": 0}]}, "ground_state": {"method": "r²SCAN+rVV10", "program": "dft", "energy_above_hull_meV_per_atom": 51}, "notes_on_the_results": {"notes": ["By their coarse meshes of k-points, the list's energies can be several meV off.", "The crystal's relaxation began in space group I4/mmm with 10 atoms in the primitive cell, and didn't keep that symmetry.", "Spins are opposed in all of the Cu1–Cu2 pairs at 4.71 Å and in none at 4.95 Å. The spins form alternating (100) layers, 4.7 Å apart. In the usual tetragonal axes of the undistorted crystal, they are (110) layers. The pairs that Cl bridges at over 140° are Cu–Cl–Cu at 4.71 Å (180°), all opposed; and Cu–Cl–Cu at 4.95 Å (180°), all parallel.", "This is the lowest state found from eight collinear starts. The list's distances and energies, per Cu, are from rougher runs with fewer k-points, on the structure to which parallel spins first relaxed. With the two compared states relaxed and with the full k-points, this state lies 13.5 meV per Cu below the state that parallel spins led to. Some spins of a parallel start turned over by themselves, so there is no relaxed parallel state to compare with. The list leaves out further states, from +15.6 up. In the list, the states at −0.2 and 0 are metals.", "The state that parallel spins led to gains 22 meV per Cu by a distortion that changes the crystal's symmetry, to which an opposed order led, and the comparison allows for that."]}}